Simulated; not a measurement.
{"formula": "PdO", "space_group": "P4_2/mmc", "property": "phonon-limited electrical resistivity", "method": {"name": "An attempt at harmonic phonons and their coupling to the electrons by linear response in r²SCAN, without spin–orbit coupling, and then at the Boltzmann equation, whose result our own script scales to the converged plasma energy", "program": "dft"}, "notes": ["The DFT code relaxed the crystal again in r²SCAN, where its volume is the same. Linear response gave its harmonic phonons and their coupling to the electrons, on a mesh that stands for a supercell 12 Å wide. The electrons' smearing of 0.4 eV, with which the phonons were calculated, can hide a weak charge-density wave. For the sums over the Fermi surface, the phonons and their coupling were interpolated onto a much denser mesh."], "caution": "Some of these results are doubtful; see the notes after them.", "structure": {"cell": {"a": 3.054, "c": 5.365}, "sites": [["Pd", "2c", 0, 0.5, 0], ["O", "2e", 0, 0, 0.25]], "relaxed_in": "r²SCAN", "starting_structure": "a measured one from the Crystallography Open Database"}, "values": {"resistivity_300K_microohm_cm": null}, "ground_state": {"method": "r²SCAN", "program": "dft", "energy_above_hull_meV_per_atom": 0, "magnetic_order": "none"}, "notes_on_the_results": {"notes": ["No value is given. It is a semimetal or a poor metal, with a plasma energy of 1.3 eV in r²SCAN, whose few carriers depend too much on the functional and the mesh.", "The run's numbers follow all the same. They may be far off.", "By the Boltzmann equation, phonons give a perfect crystal 33.1 μΩ cm at 300 K, as the inverse of its mean conductivity. It is 28.1 in the plane of a and b, and 51.7 along c.", "Carriers, in r²SCAN: a plasma energy of 1.34 eV, 0.14 states per eV per atom at the Fermi level, and a root mean square speed of 0.24 × 10⁶ m/s. The plasma energy is a root mean square over directions. It is 1.47 in the plane of a and b, and 1.03 along c. The density of states is averaged over much less than 0.1 eV, and a mean over that range differs from it.", "Scattering: λ = 0.05, and λ_tr = 0.05 with each collision counted by how much it turns the current. Half of λ_tr comes from phonons under 13.9 meV. The lifetime, by Drude's formula, is 82.5 fs.", "In μΩ cm, the resistivity is 1207 λ_tr over the square of the plasma energy in eV, times 0.90 for how fully 300 K excites the phonons, and times 0.99 for the rest: the current favours the states that scatter least, and the bands change within kT of the Fermi level. With only the temperature and the phonons' excitation changed, as in Ziman's formula, it rises by 0.388% per K at 300 K, and falls to 5.7 μΩ cm at 77 K, where that formula errs high. Half of the resistivity at 77 K comes from phonons under 8.7 meV.", "The mean free path, weighted by the current, is 24.9 nm. A square wire 8 nm wide along a, the best of three directions at right angles, would have 81.1 μΩ cm, if its walls scatter every electron diffusely. Wires in other directions may differ: in our two tests on cubic metals, they gave up to 7% more in NiAl, and about twice as much in ReO₃.", "By Drude's formula, the resistivity is scaled from the plasma energy on the Fermi surface's mesh to the converged one. The mean free path isn't scaled, and its change with the mesh isn't given. With an eighth of the points on the mesh for the Fermi surface, the resistivity comes out 10% higher, and changes by up to 20% along single directions, and the wire's differs by 7%. The density of states on the mesh for the Fermi surface is 4% below the converged one, so λ is probably about as much too low. The figure that is given for the states at the Fermi level is the converged one, and not the mesh's. The phonons' own mesh wasn't refined.", "The remaining notes are on the crystal's structure and ground state.", "The ground state's bands, in r²SCAN, touch or overlap only slightly, and that functional can close a real gap."], "on_the_method": {"known_error": "In our tests it gave 0.35 to 1.6 times the measured resistivities of 37 compounds, and typically 0.85 times. Those runs had passed the checks that this one failed."}}, "run_times": {"this_property": ["r²SCAN single point (4 atoms, 192 k-points): 4 s on 4 vCPUs (AMD EPYC).", "r²SCAN relaxation (4 atoms, 720 k-points, 4 steps): 8 s on 4 vCPUs (AMD EPYC).", "r²SCAN relaxation (4 atoms, 4,096 k-points, 4 steps): 7 s on 16 vCPUs (AMD EPYC).", "r²SCAN DFPT electron–phonon coupling with its ground state, Boltzmann resistivity and Eliashberg equations (4 atoms, 864 k-points, 32-point q-mesh, 10,976-point fine k- and q-mesh): 33 min on 16 vCPUs (AMD EPYC).", "Together these used 8.8 vCPU-hours."]}}